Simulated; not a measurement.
{"series": "The electrons' wind on atoms that jump 2.73 Å into a vacancy of Mo", "what_changes": "the jumping element", "about": "These values are gathered from the members' own records, and the series may have further members that aren't given here. A pair of members is compared in the methods that have both. The methods disagree on it if two put it in opposite orders, each by more than any stated margin, and it's otherwise too close to tell if one is within that margin. Signs are counted likewise. A percentage is null where the mean size is within the margin. Agreement between methods doesn't show that they're right.", "quantities": [{"quantity": "the wind's coefficient K, in µΩ·cm, for a current along the jump", "methods_and_checks": ["By our own script, with one relaxation time, on Hamiltonians from plane-wave PAW DFT, for a named jump into a vacancy in the bulk. K is the current's work over the whole jump, divided by the jump's length, the charge e and the current density. It's negative where the atom is pushed along the electrons' flow, towards the anode, and K over the metal's resistivity is the wind's part of this jump's effective charge Z*. The field's direct force isn't in it. An element's measured Z* combines all the jumps that carry it through the crystal, and a solute's also has the flow of vacancies around it. This method missed its lab check. Against 14 firmly measured effective charges times resistivities, nearly all in noble or simple metals, the main method had the wrong sign in 1 (sodium, whose cold cell distorted), and erred by a factor of 1.7 on average, with a wrong sign counted as tenfold. Against 14 less certain ones it had the wrong sign in 4, and the factor was 3.3. In transition metals its sign was wrong in 3 of 4. Most measurements include the direct force, and laboratories differ severalfold. We found none for Ru, Mo, Rh, Ir, W or a compound."], "members": [{"member": "Mg", "note": "K's real sign may be the opposite, since this method often had the wrong sign against the few, uncertain measurements in transition metals.", "r²SCAN": 19.0, "PBEsol": 20.0, "RPBE": 20.0, "LAK": 15.0}, {"member": "Al", "note": "K's real sign may be the opposite, since this method often had the wrong sign against the few, uncertain measurements in transition metals.", "r²SCAN": 45.0, "PBEsol": 43.0, "RPBE": 45.0, "LAK": 47.0}, {"member": "Si", "note": "K's real sign may be the opposite, since this method often had the wrong sign against the few, uncertain measurements in transition metals.", "r²SCAN": 74.0, "PBEsol": 68.0, "RPBE": 72.0, "LAK": 83.0}, {"member": "Ti", "note": "K's real sign may be the opposite, since this method often had the wrong sign against the few, uncertain measurements in transition metals.", "r²SCAN": 61.0, "PBEsol": 66.0, "RPBE": 66.0, "LAK": 62.0}, {"member": "V", "note": "K's real sign may be the opposite, since this method often had the wrong sign against the few, uncertain measurements in transition metals.", "r²SCAN": 74.0, "PBEsol": 79.0, "RPBE": 82.0, "LAK": 78.0}, {"member": "Cr", "note": "K's real sign may be the opposite, since this method often had the wrong sign against the few, uncertain measurements in transition metals. In PBEsol the atom's moment changes by over 0.7 μB between two images, so the work there is rough. The functionals differ widely here. A magnetic defect's scattering depends on how near each puts its spin-split levels to the Fermi level, so the first one's value is no surer than the others'.", "r²SCAN": -116.0, "PBEsol": -60.0, "RPBE": -100.0}, {"member": "Mn", "note": "K's real sign may be the opposite, since this method often had the wrong sign against the few, uncertain measurements in transition metals. The functionals differ widely here. A magnetic defect's scattering depends on how near each puts its spin-split levels to the Fermi level, so the first one's value is no surer than the others'.", "r²SCAN": -34.0, "PBEsol": -56.0, "RPBE": -48.0}, {"member": "Fe", "note": "K's real sign may be the opposite, since this method often had the wrong sign against the few, uncertain measurements in transition metals.", "r²SCAN": -30.0, "PBEsol": -20.0, "RPBE": -21.0}, {"member": "Ni", "note": "K's real sign may be the opposite, since this method often had the wrong sign against the few, uncertain measurements in transition metals.", "r²SCAN": -136.0, "PBEsol": -124.0, "RPBE": -130.0, "LAK": -157.0}, {"member": "Cu", "note": "K's real sign may be the opposite, since this method often had the wrong sign against the few, uncertain measurements in transition metals.", "r²SCAN": -46.0, "PBEsol": -41.0, "RPBE": -43.0, "LAK": -56.0}, {"member": "Zn", "note": "K's real sign may be the opposite, since this method often had the wrong sign against the few, uncertain measurements in transition metals.", "r²SCAN": 9.0, "PBEsol": 11.0, "RPBE": 11.0, "LAK": 6.0}, {"member": "Ga", "note": "K's real sign may be the opposite, since this method often had the wrong sign against the few, uncertain measurements in transition metals.", "r²SCAN": 40.0, "PBEsol": 39.0, "RPBE": 40.0, "LAK": 41.0}, {"member": "Ge", "note": "K's real sign may be the opposite, since this method often had the wrong sign against the few, uncertain measurements in transition metals.", "r²SCAN": 64.0, "PBEsol": 60.0, "RPBE": 63.0, "LAK": 69.0}, {"member": "Zr", "note": "K's real sign may be the opposite, since this method often had the wrong sign against the few, uncertain measurements in transition metals.", "r²SCAN": 72.0, "PBEsol": 75.0, "RPBE": 75.0, "LAK": 72.0}, {"member": "Nb", "note": "K's real sign may be the opposite, since this method often had the wrong sign against the few, uncertain measurements in transition metals.", "r²SCAN": 76.0, "PBEsol": 80.0, "RPBE": 82.0, "LAK": 76.0}, {"member": "Mo", "note": "K's real sign may be the opposite, since this method often had the wrong sign against the few, uncertain measurements in transition metals.", "r²SCAN": 66.0, "PBEsol": 68.0, "RPBE": 71.0, "LAK": 64.0}, {"member": "Ru", "note": "K's real sign may be the opposite, since this method often had the wrong sign against the few, uncertain measurements in transition metals.", "r²SCAN": -144.0, "PBEsol": -140.0, "RPBE": -147.0, "LAK": -148.0}, {"member": "Rh", "note": "K's real sign may be the opposite, since this method often had the wrong sign against the few, uncertain measurements in transition metals.", "r²SCAN": -221.0, "PBEsol": -202.0, "RPBE": -213.0, "LAK": -247.0}, {"member": "Pd", "note": "K's real sign may be the opposite, since this method often had the wrong sign against the few, uncertain measurements in transition metals.", "r²SCAN": -145.0, "PBEsol": -132.0, "RPBE": -138.0, "LAK": -164.0}, {"member": "Ag", "note": "K's real sign may be the opposite, since this method often had the wrong sign against the few, uncertain measurements in transition metals.", "r²SCAN": -56.0, "PBEsol": -49.0, "RPBE": -51.0, "LAK": -64.0}, {"member": "In", "note": "K's real sign may be the opposite, since this method often had the wrong sign against the few, uncertain measurements in transition metals.", "r²SCAN": 31.0, "PBEsol": 32.0, "RPBE": 33.0, "LAK": 29.0}, {"member": "Sn", "note": "K's real sign may be the opposite, since this method often had the wrong sign against the few, uncertain measurements in transition metals.", "r²SCAN": 58.0, "PBEsol": 57.0, "RPBE": 59.0, "LAK": 59.0}, {"member": "Sb", "note": "K's real sign may be the opposite, since this method often had the wrong sign against the few, uncertain measurements in transition metals.", "r²SCAN": 78.0, "PBEsol": 75.0, "RPBE": 78.0, "LAK": 82.0}, {"member": "Hf", "note": "K's real sign may be the opposite, since this method often had the wrong sign against the few, uncertain measurements in transition metals.", "r²SCAN": 70.0, "PBEsol": 72.0, "RPBE": 72.0, "LAK": 68.0}, {"member": "Ta", "note": "K's real sign may be the opposite, since this method often had the wrong sign against the few, uncertain measurements in transition metals.", "r²SCAN": 81.0, "PBEsol": 83.0, "RPBE": 86.0, "LAK": 84.0}, {"member": "W", "note": "K's real sign may be the opposite, since this method often had the wrong sign against the few, uncertain measurements in transition metals. Our script's resistivity of the defect at rest is 36% above that of the program's own solver, so its models or its single relaxation time may not suit this case.", "r²SCAN": 81.0, "PBEsol": 83.0, "RPBE": 87.0, "LAK": 84.0}, {"member": "Re", "note": "K's real sign may be the opposite, since this method often had the wrong sign against the few, uncertain measurements in transition metals. Our script's resistivity of the defect at rest is 35% above that of the program's own solver, so its models or its single relaxation time may not suit this case.", "r²SCAN": 52.0, "PBEsol": 46.0, "RPBE": 51.0, "LAK": 58.0}, {"member": "Ir", "note": "K's real sign may be the opposite, since this method often had the wrong sign against the few, uncertain measurements in transition metals.", "r²SCAN": -217.0, "PBEsol": -199.0, "RPBE": -211.0, "LAK": -237.0}, {"member": "Pt", "note": "K's real sign may be the opposite, since this method often had the wrong sign against the few, uncertain measurements in transition metals.", "r²SCAN": -183.0, "PBEsol": -165.0, "RPBE": -174.0, "LAK": -213.0}], "agreement": {"margin": 20.0, "all methods": {"on_each_member's_sign": {"agree": 26, "disagree": 0, "too_close_to_tell": 3}, "on_each_pair's_order": {"agree": 307, "disagree": 0, "too_close_to_tell": 99}}, "PBEsol against r²SCAN": {"on_each_member's_sign": {"agree": 26, "disagree": 0, "too_close_to_tell": 3}, "on_each_pair's_order": {"agree": 310, "disagree": 0, "too_close_to_tell": 96}, "mean_difference": 5.03, "mean_absolute_difference_as_percent_of_the_mean_size": 9.9, "mean_absolute_difference_in_changes_between_members_as_percent_of_their_mean_size": 11.2}, "RPBE against r²SCAN": {"on_each_member's_sign": {"agree": 27, "disagree": 0, "too_close_to_tell": 2}, "on_each_pair's_order": {"agree": 313, "disagree": 0, "too_close_to_tell": 93}, "mean_difference": 3.24, "mean_absolute_difference_as_percent_of_the_mean_size": 5.7, "mean_absolute_difference_in_changes_between_members_as_percent_of_their_mean_size": 5.2}, "LAK against r²SCAN": {"on_each_member's_sign": {"agree": 24, "disagree": 0, "too_close_to_tell": 2}, "on_each_pair's_order": {"agree": 236, "disagree": 0, "too_close_to_tell": 89}, "mean_difference": -4.31, "mean_absolute_difference_as_percent_of_the_mean_size": 8.6, "mean_absolute_difference_in_changes_between_members_as_percent_of_their_mean_size": 10.3}}}]}